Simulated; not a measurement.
{"formula": "Sr3ZnRhO6", "space_group": "R-3c", "property": "a calculation that gave no result", "of": {"calculation": "magnetocrystalline anisotropy", "settings": {"functional": "r2SCAN", "self-consistent": false}}, "method": {"name": "magnetocrystalline anisotropy, for the crystal as relaxed in r²SCAN", "program": "dft"}, "notes": ["The remaining notes are on the crystal's structure and ground state.", "r²SCAN can choose the wrong magnetic order, or give one to a crystal that really has none."], "caution": "The crystal's structure or ground state is in some doubt; see the notes after the results.", "structure": {"cell": {"a": 9.607, "c": 11.13}, "sites": [["Sr", "18e", 0.3649, 0, 0.25], ["Zn", "6a", 0, 0, 0.25], ["Rh", "6b", 0, 0, 0], ["O", "36f", 0.0202, 0.1726, 0.3877]], "relaxed_in": "r²SCAN", "starting_structure": "a measured one from the Crystallography Open Database"}, "ground_state": {"method": "r²SCAN", "program": "dft", "energy_above_hull_meV_per_atom": 0, "magnetic_order": "ferromagnetic"}, "notes_on_the_results": {"notes": ["The anisotropy is not settled, since second variation couldn't be solved, and self-consistent runs alone aren't made for an order of so low a symmetry. The finest k-mesh has 36 points, with a smearing of 0.05 eV.", "The remaining notes are on the crystal's structure and ground state.", "A distortion to a lower symmetry strains the crystal by up to 1.5% and shifts atoms by up to 0.09 Å, which is averaged out in the structure that is given.", "Without a U, the gap in r²SCAN of a compound with moments on an open d shell can be several times too narrow.", "The ground state leaves out spin–orbit coupling, which is strong on Rh, and can change or remove the moments, and with them the order and any gap."]}, "run_times": {"this_calculation": ["r²SCAN single point with force-theorem magnetic anisotropy, stopped by an error (44 atoms, 36 k-points, spin-polarised): 2.6 min on 16 vCPUs (Intel Xeon).", "r²SCAN single point (44 atoms, 36 k-points, spin-polarised): 58 s on 16 vCPUs (AMD EPYC).", "pymatgen, Ewald sums of magnetic dipoles: 2 s on 4 vCPUs (AMD EPYC).", "Together these used 57 vCPU-minutes."]}}